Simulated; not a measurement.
{"material": "amorphous SiO₂/largely crystalline HfO₂ with an oxide layer of 50% Mg and 50% U", "family": "dipole layers between amorphous silica and largely crystalline hafnia", "design": {"dopant": "U", "codopant": "Mg", "share": 50}, "added_cations_1e14_per_cm2": {"Mg": 3.63, "U": 3.63}, "method": "Learned potentials made this structure. NEP89 quenched the two films, and PET-MAD relaxed them, and then, with every mass set to 25 u, melted the middle of the stack at 5000 K, held it at 3200 K for 4.5 ps, cooled it to 1400 K in 9 ps and then to 100 K, and relaxed it. r²SCAN at 500 eV (PAW, Γ point, dipole correction) then relaxed it for up to 12 steps, towards 0.12 eV/Å. Atoms tagged 0 stayed where the potentials put them, and those tagged 2 moved as one body. The undoped stacks' and crystalline oxides' values were calculated beforehand in the DFT code, with the same PAW files. A threshold shift is the vacuum step of a blank, which is the same stack with a layer of HfO₂, less this stack's.", "check_against_measurements": "This method missed its check: for six elements, differences between mean shifts were 0.32 V off, where 0.25 was allowed and predicting no change gives 0.44. That supports a large change's direction, and not its size. The other quantities are unchecked. No measured shift was compared for U.", "limits": "There is no silicon channel, gate metal or fixed charge, and the layer was put at the interface by hand. The potentials have no explicit long-range electrostatics. PET-MAD's energies favour large dipoles more than r²SCAN's do, so it probably exaggerates differences between layers. The slab's free faces can set its gap. The melt's height is fixed by an assumed volume for each oxide, which the added thickness mostly repeats.", "note": "This is one small glass. Its step scatters from glass to glass by 0.6 to 1.2 V, depending on the layer, so only the mean of many is a prediction. A state's shares are as the DFT code divides it among the atoms, and another division would give other shares.", "zero_of_the_shifts": "The blank only adds HfO₂ to HfO₂, which should shift nothing, yet its vacuum step lies 0.26 ± 0.05 V from that of the stack with no layer, for an unknown cause. So the zero of these shifts is unsure by about that much, and those from the blank were mostly more negative than the measured ones.", "threshold_shift_of_all_cells_V": {"mean": -0.366, "standard_error": 0.068, "cells": 126, "mean_from_the_stack_with_no_layer": -0.092}, "r2SCAN": {"vacuum_step_hafnia_less_silica_eV": -1.385, "slab_gap_eV": 1.694, "highest_filled_state_shares": {"O": 0.93, "Si": 0.01, "Hf": 0.04, "Mg": 0.01, "U": 0.02}, "lowest_empty_state_shares": {"O": 0.09, "Si": 0.0, "Hf": 0.0, "Mg": 0.0, "U": 0.9}, "threshold_shift_V": 0.409, "largest_force_left_eV_per_angstrom": 0.105, "dopants": {"Mg": {"effective_coordination_number": 4.28, "oxygen_bond_angstrom": 2.033, "share_of_its_oxygens_on_Si": 0.33, "share_of_its_oxygens_on_Hf": 0.72}, "U": {"effective_coordination_number": 4.9, "oxygen_bond_angstrom": 2.034, "share_of_its_oxygens_on_Si": 0.19, "share_of_its_oxygens_on_Hf": 0.62}}, "Si_O_Si_bridges": 42, "oxygens_on_one_Si": 12, "O_O_bonds": 0}, "structure_from_the_learned_potentials": {"cell_angstrom": [10.5, 10.5, 29.0], "elements": "O O O O O O Si O Si Si Si O O O O O Si Si Si O O O O O O Si Si Si O O O Si O O O O Si O O O O Si O O O O Si Si O O Si Si O O Si O O O O O Si Si Si Si O O O Si O O O Si O O Hf O O Hf O Hf O O O Hf O Hf O O O O Hf O Hf Hf Hf Hf O O O O O O Hf O O O Hf O Hf O O O O Hf O O Hf Hf O O O Hf O O Hf O Hf O O O Hf Hf O O O Hf Hf O O O O Hf O O Mg Mg O U O U O O U O O U O O O O Mg O O O O Mg O O", "tags": "101110011011010001010010011000100001011110010000100011110011111001010101211122122221221112212111211211222111121122221212211221122111221221112221111111111111111111111111", "positions_angstrom": [[7.95, 2.657, 9.711], [5.072, 6.774, 6.32], [7.661, 5.355, 9.38], [8.834, 4.369, 11.683], [1.381, 8.263, 11.736], [7.881, 7.636, 5.983], [1.552, 8.604, 6.325], [7.946, 7.163, 13.407], [4.071, 5.601, 9.694], [4.148, 9.952, 6.158], [7.923, 9.282, 10.851], [5.414, 6.476, 9.892], [2.979, 3.093, 6.227], [5.221, 2.037, 11.591], [3.766, 5.393, 8.05], [9.77, 1.144, 8.415], [4.413, 2.364, 6.459], [6.765, 8.21, 13.332], [8.202, 1.289, 8.818], [4.105, 4.154, 10.421], [1.189, 4.68, 7.809], [5.832, 3.13, 6.151], [2.841, 1.975, 12.462], [2.469, 7.542, 7.19], [9.342, 5.638, 5.262], [1.54, 6.827, 11.009], [3.957, 1.037, 11.713], [9.357, 4.074, 5.708], [6.7, 7.83, 8.174], [0.802, 9.751, 7.189], [0.836, 6.895, 9.567], [0.252, 5.694, 8.67], [4.373, 0.968, 5.61], [9.897, 6.681, 7.67], [2.63, 5.498, 5.727], [1.075, 0.099, 12.335], [3.447, 0.871, 8.612], [9.376, 9.449, 11.543], [0.695, 9.86, 9.753], [6.46, 4.238, 11.372], [0.721, 5.746, 11.912], [7.42, 2.819, 6.431], [1.883, 1.278, 8.429], [0.665, 3.177, 11.888], [0.444, 3.66, 5.621], [4.423, 2.023, 8.047], [1.805, 4.212, 6.352], [0.62, 0.262, 8.428], [6.8, 9.237, 12.015], [3.784, 10.035, 7.75], [9.432, 7.019, 6.13], [6.34, 7.835, 6.597], [4.203, 10.367, 12.798], [10.257, 4.572, 9.718], [6.924, 6.811, 9.43], [3.044, 6.45, 10.63], [8.34, 2.939, 5.022], [7.462, 1.465, 7.364], [2.819, 3.904, 17.966], [3.63, 0.546, 10.197], [5.019, 3.652, 11.7], [10.392, 4.472, 11.332], [9.996, 6.84, 17.19], [3.541, 6.37, 6.775], [8.438, 3.956, 7.107], [7.738, 10.477, 9.709], [2.795, 9.296, 5.453], [7.762, 4.112, 10.461], [5.598, 9.187, 6.033], [7.893, 7.763, 10.291], [0.24, 7.899, 5.586], [0.458, 9.566, 11.306], [7.736, 3.186, 21.959], [0.744, 7.521, 17.94], [2.134, 6.848, 19.813], [6.352, 8.427, 20.363], [7.736, 10.188, 21.96], [3.898, 1.433, 22.457], [1.022, 0.225, 18.712], [1.232, 6.682, 23.552], [7.78, 1.435, 23.917], [10.264, 6.684, 22.158], [10.263, 3.184, 22.16], [7.61, 2.984, 19.787], [2.527, 4.932, 23.928], [1.233, 3.182, 23.552], [3.885, 1.558, 15.372], [6.181, 0.302, 16.518], [9.036, 1.42, 20.206], [7.78, 4.934, 23.915], [6.487, 3.181, 23.546], [8.978, 8.43, 20.291], [9.15, 4.933, 22.444], [9.986, 1.474, 18.221], [2.135, 3.542, 19.942], [7.569, 10.017, 19.811], [0.086, 1.432, 23.972], [0.633, 3.032, 18.697], [3.733, 8.337, 20.34], [5.34, 1.431, 23.978], [2.5, 7.354, 14.264], [6.47, 1.168, 19.522], [1.233, 10.181, 23.552], [0.086, 4.933, 23.974], [2.486, 6.686, 21.97], [5.433, 7.724, 16.524], [1.133, 3.92, 16.742], [10.384, 2.45, 16.366], [5.247, 0.337, 14.711], [10.262, 10.182, 22.161], [1.463, 0.638, 14.719], [6.923, 8.9, 18.154], [5.011, 10.182, 22.165], [6.486, 6.681, 23.546], [2.527, 1.436, 23.929], [5.339, 8.431, 23.977], [5.059, 8.226, 18.756], [9.15, 1.433, 22.445], [4.117, 10.03, 18.435], [2.485, 3.187, 21.969], [7.737, 6.686, 21.959], [7.781, 6.739, 19.848], [4.32, 5.267, 16.0], [2.528, 8.434, 23.926], [3.899, 8.432, 22.455], [8.981, 10.141, 18.122], [7.743, 9.458, 16.438], [5.34, 4.932, 23.977], [7.779, 8.434, 23.914], [6.269, 2.243, 14.552], [2.619, 10.193, 19.812], [4.366, 3.412, 15.038], [0.085, 8.431, 23.974], [5.011, 3.182, 22.165], [8.648, 0.67, 15.691], [6.487, 10.181, 23.547], [9.15, 8.432, 22.444], [1.065, 5.216, 20.061], [3.539, 6.767, 18.221], [5.815, 3.79, 19.462], [5.011, 6.681, 22.163], [3.898, 4.932, 22.456], [2.485, 10.188, 21.97], [8.431, 4.846, 20.325], [2.465, 9.593, 13.602], [8.756, 6.225, 14.791], [8.263, 2.656, 17.887], [8.2, 2.531, 15.497], [0.008, 5.541, 16.302], [4.023, 7.382, 15.321], [4.528, 4.1, 13.167], [5.246, 3.148, 17.054], [4.738, 4.83, 18.159], [3.814, 9.418, 15.152], [8.062, 4.404, 15.302], [1.055, 2.011, 13.528], [6.091, 6.3, 18.78], [5.311, 7.525, 13.599], [1.307, 8.585, 20.232], [6.866, 9.34, 14.557], [10.429, 9.005, 18.99], [8.894, 6.441, 18.272], [3.214, 1.595, 20.24], [3.638, 4.972, 20.237], [2.178, 3.59, 15.091], [5.192, 1.202, 17.956], [9.114, 7.757, 16.107], [9.568, 2.379, 13.836]]}, "structure_after_r2SCAN": {"cell_angstrom": [10.5, 10.5, 29.0], "elements": "O O O O O O Si O Si Si Si O O O O O Si Si Si O O O O O O Si Si Si O O O Si O O O O Si O O O O Si O O O O Si Si O O Si Si O O Si O O O O O Si Si Si Si O O O Si O O O Si O O Hf O O Hf O Hf O O O Hf O Hf O O O O Hf O Hf Hf Hf Hf O O O O O O Hf O O O Hf O Hf O O O O Hf O O Hf Hf O O O Hf O O Hf O Hf O O O Hf Hf O O O Hf Hf O O O O Hf O O Mg Mg O U O U O O U O O U O O O O Mg O O O O Mg O O", "tags": "101110011011010001010010011000100001011110010000100011110011111001010101211122122221221112212111211211222111121122221212211221122111221221112221111111111111111111111111", "positions_angstrom": [[7.968, 2.649, 9.717], [5.072, 6.774, 6.32], [7.652, 5.348, 9.352], [8.84, 4.401, 11.668], [1.321, 8.249, 11.724], [7.881, 7.636, 5.983], [1.552, 8.604, 6.325], [7.802, 7.214, 13.311], [4.075, 5.615, 9.68], [4.148, 9.952, 6.158], [7.906, 9.279, 10.802], [5.419, 6.486, 9.894], [2.979, 3.093, 6.227], [5.205, 2.035, 11.564], [3.766, 5.393, 8.05], [9.77, 1.144, 8.415], [4.413, 2.364, 6.459], [6.658, 8.295, 13.232], [8.202, 1.289, 8.818], [4.121, 4.143, 10.346], [1.189, 4.68, 7.809], [5.832, 3.13, 6.151], [2.813, 1.987, 12.412], [2.469, 7.542, 7.19], [9.342, 5.638, 5.262], [1.543, 6.816, 11.01], [3.941, 1.042, 11.686], [9.357, 4.074, 5.708], [6.7, 7.83, 8.174], [0.802, 9.751, 7.189], [0.846, 6.88, 9.567], [0.252, 5.694, 8.67], [4.373, 0.968, 5.61], [9.897, 6.681, 7.67], [2.63, 5.498, 5.727], [1.022, 0.1, 12.366], [3.447, 0.871, 8.612], [9.336, 9.47, 11.542], [0.686, 9.871, 9.764], [6.474, 4.218, 11.346], [0.744, 5.703, 11.9], [7.42, 2.819, 6.431], [1.883, 1.278, 8.429], [0.651, 3.118, 11.767], [0.444, 3.66, 5.621], [4.423, 2.023, 8.047], [1.805, 4.212, 6.352], [0.62, 0.262, 8.428], [6.711, 9.268, 11.885], [3.784, 10.035, 7.75], [9.432, 7.019, 6.13], [6.34, 7.835, 6.597], [4.164, 10.396, 12.793], [10.229, 4.57, 9.693], [6.929, 6.808, 9.422], [3.053, 6.446, 10.643], [8.34, 2.939, 5.022], [7.462, 1.465, 7.364], [2.841, 4.063, 17.736], [3.622, 0.526, 10.187], [5.02, 3.653, 11.627], [10.395, 4.451, 11.296], [10.042, 7.012, 16.94], [3.541, 6.37, 6.775], [8.438, 3.956, 7.107], [7.738, 10.463, 9.664], [2.795, 9.296, 5.453], [7.776, 4.114, 10.439], [5.598, 9.187, 6.033], [7.923, 7.748, 10.271], [0.24, 7.899, 5.586], [0.422, 9.567, 11.309], [7.79, 3.372, 21.724], [0.801, 7.672, 17.689], [2.167, 7.04, 19.592], [6.393, 8.628, 20.168], [7.789, 10.373, 21.725], [3.951, 1.618, 22.221], [1.081, 0.393, 18.474], [1.286, 6.867, 23.316], [7.834, 1.62, 23.681], [10.318, 6.869, 21.922], [10.317, 3.369, 21.924], [7.694, 3.166, 19.563], [2.581, 5.118, 23.692], [1.286, 3.367, 23.317], [3.88, 1.685, 15.326], [6.268, 0.494, 16.381], [9.107, 1.608, 19.962], [7.833, 5.12, 23.679], [6.541, 3.367, 23.311], [9.036, 8.621, 20.055], [9.203, 5.118, 22.209], [10.044, 1.614, 17.989], [2.157, 3.7, 19.717], [7.624, 10.2, 19.601], [0.14, 1.618, 23.737], [0.65, 3.196, 18.483], [3.767, 8.495, 20.104], [5.394, 1.617, 23.742], [2.389, 7.582, 14.296], [6.536, 1.362, 19.332], [1.287, 10.367, 23.317], [0.139, 5.119, 23.738], [2.54, 6.871, 21.735], [5.507, 7.892, 16.352], [1.117, 4.083, 16.553], [10.408, 2.599, 16.142], [5.219, 0.454, 14.639], [10.316, 10.367, 21.926], [1.419, 0.719, 14.712], [7.014, 9.024, 17.969], [5.064, 10.368, 21.929], [6.54, 6.866, 23.31], [2.581, 1.621, 23.694], [5.393, 8.616, 23.742], [5.129, 8.402, 18.559], [9.204, 1.618, 22.209], [4.194, 10.199, 18.238], [2.538, 3.372, 21.734], [7.791, 6.872, 21.724], [7.842, 6.932, 19.612], [4.37, 5.423, 15.807], [2.581, 8.62, 23.691], [3.953, 8.617, 22.22], [9.033, 10.307, 17.884], [7.792, 9.583, 16.24], [5.393, 5.117, 23.742], [7.833, 8.619, 23.679], [6.234, 2.348, 14.374], [2.671, 10.369, 19.58], [4.327, 3.54, 14.913], [0.139, 8.616, 23.739], [5.064, 3.368, 21.929], [8.681, 0.791, 15.448], [6.54, 10.366, 23.311], [9.204, 8.618, 22.209], [1.122, 5.393, 19.827], [3.577, 6.948, 17.959], [5.884, 3.976, 19.267], [5.065, 6.867, 21.928], [3.951, 5.117, 22.221], [2.538, 10.374, 21.735], [8.486, 5.03, 20.074], [2.405, 9.631, 13.637], [8.751, 6.302, 14.623], [8.299, 2.816, 17.646], [8.14, 2.629, 15.324], [-0.002, 5.698, 16.042], [3.974, 7.533, 15.296], [4.486, 4.162, 13.047], [5.296, 3.308, 16.895], [4.768, 4.99, 18.004], [3.779, 9.563, 15.188], [7.996, 4.5, 15.158], [1.033, 2.058, 13.482], [6.13, 6.475, 18.59], [5.175, 7.681, 13.533], [1.342, 8.764, 20.0], [6.836, 9.466, 14.405], [10.482, 9.169, 18.745], [8.936, 6.617, 18.019], [3.261, 1.78, 19.978], [3.69, 5.127, 19.99], [2.165, 3.711, 14.92], [5.228, 1.386, 17.809], [9.167, 7.934, 15.863], [9.538, 2.537, 13.705]]}, "run_times": ["melt and quench of 2 cells with the learned potential PET-MAD, 64 runs (168 atoms): 2,465 to 4,937 s each on 4 vCPUs (AMD EPYC, Intel Xeon).", "r²SCAN relaxation, 128 runs (168 atoms): 427 to 2,432 s each on 16 vCPUs (AMD EPYC, Intel Xeon).", "HSE06 single point, 4 runs (168 atoms): 837 to 1,033 s each on 16 vCPUs (AMD EPYC)."]}